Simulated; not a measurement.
{"material": "amorphous Si₅₃Sr₄₀Sc₇ oxide", "family": "silicate, aluminate and oxynitride glasses", "design": {"Al": 0, "Mg": 0, "Sr": 40, "La": 0, "Y": 0, "Sc": 7, "Ta": 0, "Ti": 0, "nitrogen": 0}, "nominal_atomic_percent": {"Si": 20.66, "Sr": 15.6, "Sc": 2.73, "O": 61.01}, "method": "A learned potential (a NEP fitted to r²SCAN) cooled 16 melts of about 400 atoms from 3744 K at 7 K/ps in LAMMPS. Anions were kept from pairing in the melts, and any percentage of N in the name is of the anions. The densities and neighbours are the potential's, at 300 K, over the 16 that stayed amorphous. The mean coordination counts the anions around a cation, which lie within 2.75 Å of Sc, 2.1 Å of Si and 3.3 Å of Sr. The neighbours are counted in the same way. The rest are means over small cells, which the potential quenched faster. r²SCAN in the DFT code relaxed the atoms without spin, in a cell whose volume the potential had set, and HSE06 was run on the result. A gap lies between a cell's highest filled and lowest empty levels at Γ, so tail and defect states count. The formation energy is from the elements' crystals and O₂ and N₂ molecules, with no correction. The quench is many orders of magnitude faster than any real melt's, and the glass has no hydrogen or pores, so a deposited film may be denser or lighter. This composition may crystallise or unmix when it is really melted.", "check_against_measurements": {"summary": "This method's density was compared with 56 measurements on bulk silicate, aluminate and oxynitride glasses, of which 23 were new after the potential's last refit. It was 4% low on average and 11% low at worst, in the only glass with Ta, and a change between two glasses was off by 3.7% (root mean square). Only one glass had Ti, and every one with nitrogen also had Mg, Sr, Sc, Y or La. The number density is the same quantity over the known mean mass, so it has the same errors. No deposited film was compared, and nor was any gap, formation energy or coordination number.", "properties": {"density": {"bar": "met", "least_change_taken_as_resolved": "8%"}, "number density": {"bar": "met", "least_change_taken_as_resolved": "8%"}}}, "density_g_per_cm3": {"mean": 3.381, "standard_error": 0.007}, "atoms_per_nm3": {"mean": 66.859, "standard_error": 0.147}, "mean_coordination": {"mean": 5.285, "standard_error": 0.011}, "formation_energy_ev_per_atom": {"mean": -3.165, "standard_error": 0.003}, "r2scan_gap_ev": {"mean": 4.506, "standard_error": 0.065}, "hse06_gap_ev": {"mean": 5.556, "standard_error": 0.074}, "each_glass_density_g_per_cm3": [3.356, 3.378, 3.36, 3.386, 3.377, 3.416, 3.349, 3.382, 3.393, 3.41, 3.374, 3.347, 3.456, 3.365, 3.361, 3.389], "neighbours": {"Sc": {"O": {"number": 5.529, "distance_angstrom": 2.128}}, "Si": {"O": {"number": 4.001, "distance_angstrom": 1.637}}, "Sr": {"O": {"number": 6.944, "distance_angstrom": 2.674}}}, "small_cells": {"asked": 6, "relaxed": 6, "with_hse06": 6, "whose_relaxation_ended_early": 0, "with_crystalline_order": 0}, "run_times": ["a learned potential's quench at 7 K/ps in LAMMPS, 4 melts to a run, 4 runs (398 to 400 atoms): 2,780 to 4,301 s each on 4 vCPUs (AMD EPYC).", "a learned potential's quench of 6 small cells in LAMMPS (82 atoms): 160 s on 4 vCPUs (AMD EPYC).", "r²SCAN relaxation, 6 runs (77 to 82 atoms): 21 to 58 s each on 16 vCPUs (AMD EPYC).", "r²SCAN single point, 6 runs (77 to 82 atoms): 6 to 9 s each on 16 vCPUs (AMD EPYC).", "HSE06 single point, 6 runs (77 to 82 atoms): 14 to 38 s each on 16 vCPUs (AMD EPYC, Intel Xeon)."]}